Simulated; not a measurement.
{"material": "amorphous SiO₂/largely crystalline HfO₂ with an oxide layer of 50% W and 50% Yb, at 10.9×10¹⁴ cations/cm²", "family": "thinner and thicker dipole layers between amorphous silica and largely crystalline hafnia", "design": {"dopant": "Yb", "codopant": "W", "share": 50, "cations": 12}, "added_cations_1e14_per_cm2": {"W": 5.44, "Yb": 5.44}, "method": "Learned potentials made this structure. NEP89 quenched the two films, and PET-MAD relaxed them, and then, with every mass set to 25 u, melted the middle of the stack at 5000 K, held it at 3200 K for 4.5 ps, cooled it to 1400 K in 9 ps and then to 100 K, and relaxed it. r²SCAN in VASP at 420 eV (PAW, Γ point, dipole correction) then relaxed it for up to 12 steps, towards 0.12 eV/Å. Atoms tagged 0 stayed where the potentials put them, and those tagged 2 moved as one body. A threshold shift is the vacuum step of a blank, which is the same stack with a layer of HfO₂, less this stack's. The learned potential is poor for open 4f shells, so it melted Lu in place of Yb, and only the DFT relaxation tells the two apart. There Yb is trivalent, with its 4f electrons held in the core, so their levels are left out of the gap. Our DFT code has no PAW file of Eu, Gd or Yb with 4f in the core, so VASP calculated these cells. The undoped ones are our DFT code's. The blank's layer has as many cations as this one. What HSE06 adds to the blank is taken from a blank with eight. No cell was tested for whether bonds still join the silica to the hafnia.", "check_against_measurements": "At this dose the method failed its check. With La, Al and Y, mean shifts from the blank were 0.37 V off, where predicting no shift gives 0.29, though the three came out in the measured order. From the stack with no layer, which wasn't the check's zero, they were 0.20 V off. The measured values were interpolated or scaled from other doses, and the other elements and quantities are unchecked at this one. No measured shift was compared for W. No measured shift was compared for Yb.", "limits": "There is no silicon channel, gate metal or fixed charge, and the layer was put at the interface by hand. The potentials have no explicit long-range electrostatics. PET-MAD's energies favour large dipoles more than r²SCAN's do, so it probably exaggerates differences between layers. The slab's free faces can set its gap. The melt's height is fixed by an assumed volume for each oxide, which the added thickness mostly repeats.", "note": "This is one small glass. Its step scatters from glass to glass by 0.6 to 1.2 V, depending on the layer, so only the mean of many is a prediction. A state's shares are of its weight inside VASP's PAW spheres, and another division would give other shares.", "zero_of_the_shifts": "The blank only adds HfO₂ to HfO₂, which should shift nothing, yet its vacuum step lies 0.41 ± 0.05 V from that of the stack with no layer, for an unknown cause. So the zero of these shifts is unsure by about that much, and those from the blank were mostly more negative than the measured ones. This layer's mean shift is negative from the blank and positive from the stack with no layer, so the calculation doesn't show which way it moves a threshold.", "threshold_shift_of_all_cells_V": {"mean": -0.281, "standard_error": 0.092, "cells": 128, "mean_from_the_stack_with_no_layer": 0.129}, "r2SCAN": {"vacuum_step_hafnia_less_silica_eV": -0.185, "slab_gap_eV": 2.59, "highest_filled_state_shares": {"O": 0.93, "Si": 0.0, "Hf": 0.05, "Yb": 0.02, "W": 0.0}, "lowest_empty_state_shares": {"O": 0.18, "Si": 0.0, "Hf": 0.07, "Yb": 0.03, "W": 0.72}, "threshold_shift_V": -1.471, "largest_force_left_eV_per_angstrom": 0.333, "dopants": {"W": {"effective_coordination_number": 4.76, "oxygen_bond_angstrom": 1.852, "share_of_its_oxygens_on_Si": 0.07, "share_of_its_oxygens_on_Hf": 0.76}, "Yb": {"effective_coordination_number": 4.99, "oxygen_bond_angstrom": 2.163, "share_of_its_oxygens_on_Si": 0.29, "share_of_its_oxygens_on_Hf": 0.57}}, "Si_O_Si_bridges": 44, "oxygens_on_one_Si": 8, "O_O_bonds": 0}, "structure_from_the_learned_potentials": {"cell_angstrom": [10.5, 10.5, 32.0], "elements": "O O O O O O O O Si O Si O O O Si O Si O O Si O Si O O Si Si Si O O O Si O O O Si O Si O O O Si O O O O O O O O Si Si Si Si O Si O O O O Si O O Si O Si O Si O O O Si Si Hf O O Hf Hf O O O O Hf O O O O O Hf O Hf O O O O Hf O O Hf O Hf O Hf O O O O O O Hf O O O O Hf Hf Hf O Hf O O Hf O O O Hf O Hf O O O Hf Hf O O Hf O Hf O O O Hf O Hf O O O O O O O O Yb Yb O W W O O W O O O W O O O Yb Yb O O O W Yb O O O O W O Yb O O O", "tags": "001010101101101100101000000111100101010101101000101000101111001110101011212122221212212111121121211212122211222212112122112122122122112111121211111111111111111111111111111111111111111", "positions_angstrom": [[5.346, 7.885, 5.723], [6.791, 5.822, 6.124], [9.491, 9.424, 9.5], [0.037, 2.566, 6.939], [5.574, 6.409, 11.5], [3.437, 4.273, 8.358], [8.148, 7.423, 11.698], [1.665, 0.792, 5.971], [4.292, 7.398, 11.598], [9.098, 5.436, 16.318], [1.586, 2.216, 6.733], [7.341, 5.248, 10.147], [1.628, 9.989, 10.199], [2.336, 8.826, 7.469], [8.616, 0.35, 9.482], [1.519, 3.082, 10.095], [7.77, 0.373, 6.572], [4.191, 5.452, 6.099], [6.978, 8.844, 13.977], [1.474, 7.513, 7.946], [5.952, 2.821, 12.106], [8.383, 5.905, 6.393], [7.542, 0.557, 8.167], [5.347, 9.317, 7.919], [9.937, 8.491, 6.183], [5.214, 8.133, 9.034], [2.143, 9.734, 6.108], [9.739, 3.06, 11.537], [4.563, 8.221, 12.94], [4.138, 8.281, 10.22], [1.394, 10.22, 11.798], [5.153, 6.782, 8.119], [8.458, 3.424, 8.258], [6.642, 2.504, 20.993], [2.932, 2.97, 9.173], [2.482, 9.979, 12.939], [5.375, 6.476, 6.522], [7.885, 0.556, 10.889], [8.534, 5.994, 8.018], [2.889, 6.64, 11.726], [9.028, 3.075, 6.76], [8.414, 0.851, 13.944], [9.871, 5.047, 10.057], [8.937, 9.77, 6.272], [1.047, 4.931, 12.259], [9.098, 7.178, 5.646], [3.725, 9.862, 5.667], [1.899, 6.135, 7.166], [9.915, 1.418, 9.492], [8.52, 4.809, 9.128], [7.02, 6.75, 10.795], [2.922, 4.879, 6.927], [5.168, 9.394, 6.291], [10.449, 7.977, 7.638], [0.395, 8.872, 10.102], [0.84, 8.941, 5.404], [6.668, 7.941, 9.727], [0.774, 1.199, 11.887], [0.214, 9.006, 11.82], [0.31, 2.141, 10.626], [6.382, 10.398, 5.858], [2.355, 1.893, 8.119], [2.612, 5.272, 12.558], [4.08, 2.407, 10.163], [5.427, 8.83, 14.171], [8.192, 1.866, 6.064], [4.41, 2.793, 11.742], [2.261, 3.598, 6.135], [1.197, 7.542, 9.575], [8.988, 4.465, 5.908], [10.096, 4.692, 11.63], [3.474, 0.521, 13.758], [3.776, 2.434, 26.171], [8.232, 2.115, 17.091], [2.487, 4.187, 26.541], [5.003, 8.317, 17.541], [1.111, 4.186, 25.071], [10.489, 9.436, 24.774], [7.768, 5.929, 24.58], [7.763, 9.431, 24.58], [9.415, 7.121, 14.527], [3.773, 9.434, 26.172], [3.762, 4.342, 22.552], [5.242, 5.935, 24.773], [4.927, 7.684, 26.592], [4.211, 4.573, 19.697], [2.515, 9.434, 24.588], [5.298, 4.075, 21.394], [3.775, 7.374, 21.979], [8.126, 2.37, 22.437], [4.226, 2.084, 21.531], [7.733, 7.683, 26.533], [1.36, 2.716, 20.812], [6.4, 0.721, 22.808], [1.11, 7.687, 25.073], [9.119, 5.763, 20.784], [2.482, 0.684, 26.543], [5.422, 7.759, 20.942], [2.896, 3.541, 17.833], [3.779, 5.934, 26.169], [1.3, 5.566, 16.536], [6.362, 4.186, 25.066], [1.32, 5.751, 20.877], [10.174, 7.687, 26.596], [4.929, 4.185, 26.594], [2.485, 7.687, 26.544], [1.622, 0.753, 22.961], [6.417, 9.656, 17.573], [9.022, 9.434, 26.164], [2.519, 5.938, 24.588], [10.491, 2.437, 24.775], [5.238, 9.437, 24.776], [6.352, 3.749, 18.41], [9.023, 2.436, 26.164], [7.652, 2.135, 19.004], [9.235, 1.815, 15.483], [4.925, 0.686, 26.596], [10.472, 4.142, 21.004], [7.732, 0.687, 26.529], [10.172, 0.685, 26.593], [2.389, 2.516, 22.417], [6.235, 5.883, 21.088], [7.734, 4.188, 26.542], [1.283, 7.569, 22.96], [6.355, 0.686, 25.064], [7.765, 2.443, 24.581], [10.348, 7.107, 16.743], [10.494, 5.937, 24.78], [10.176, 4.184, 26.595], [6.583, 9.56, 20.85], [1.108, 0.686, 25.071], [9.023, 5.933, 26.167], [8.8, 3.527, 14.466], [4.815, 6.115, 17.367], [6.357, 7.686, 25.063], [8.988, 2.759, 20.351], [2.468, 5.935, 22.486], [1.232, 4.181, 22.953], [6.531, 7.78, 22.807], [2.517, 2.432, 24.589], [7.94, 5.89, 22.398], [5.239, 2.437, 24.775], [8.04, 9.321, 22.41], [9.153, 4.073, 22.635], [2.675, 0.827, 15.152], [0.494, 2.809, 16.251], [9.088, 7.642, 22.66], [5.729, 1.044, 19.361], [6.624, 4.164, 22.958], [3.667, 1.752, 12.771], [4.148, 10.013, 21.301], [2.43, 9.345, 22.421], [10.477, 7.458, 20.966], [4.84, 10.347, 14.257], [1.632, 10.148, 16.185], [1.216, 3.992, 17.364], [3.589, 4.167, 11.91], [3.017, 5.468, 14.086], [5.468, 0.726, 21.113], [8.757, 8.616, 20.282], [8.839, 8.337, 17.406], [5.048, 7.869, 15.458], [4.756, 4.379, 17.939], [3.274, 9.317, 17.008], [4.06, 8.117, 19.32], [8.313, 0.256, 18.979], [2.096, 8.854, 18.935], [4.762, 5.701, 15.116], [9.03, 5.254, 12.691], [0.185, 4.198, 18.752], [4.757, 3.846, 16.188], [8.592, 5.398, 14.558], [8.789, 8.72, 13.137], [1.257, 9.171, 20.73], [1.218, 0.109, 17.827], [0.095, 0.267, 15.417], [8.971, 0.581, 22.41], [7.836, 9.017, 18.73], [1.101, 8.431, 15.851], [7.836, 2.033, 12.357], [6.535, 7.656, 19.018], [0.614, 7.432, 18.514], [6.854, 5.625, 14.512]]}, "structure_after_r2SCAN": {"cell_angstrom": [10.5, 10.5, 32.0], "elements": "O O O O O O O O Si O Si O O O Si O Si O O Si O Si O O Si Si Si O O O Si O O O Si O Si O O O Si O O O O O O O O Si Si Si Si O Si O O O O Si O O Si O Si O Si O O O Si Si Hf O O Hf Hf O O O O Hf O O O O O Hf O Hf O O O O Hf O O Hf O Hf O Hf O O O O O O Hf O O O O Hf Hf Hf O Hf O O Hf O O O Hf O Hf O O O Hf Hf O O Hf O Hf O O O Hf O Hf O O O O O O O O Yb Yb O W W O O W O O O W O O O Yb Yb O O O W Yb O O O O W O Yb O O O", "tags": "001010101101101100101000000111100101010101101000101000101111001110101011212122221212212111121121211212122211222212112122112122122122112111121211111111111111111111111111111111111111111", "positions_angstrom": [[5.346, 7.885, 5.723], [6.791, 5.822, 6.124], [9.405, 9.349, 9.472], [0.037, 2.566, 6.939], [5.515, 6.335, 11.456], [3.437, 4.273, 8.358], [8.084, 7.37, 11.778], [1.665, 0.792, 5.971], [4.19, 7.272, 11.504], [8.934, 4.98, 16.215], [1.586, 2.216, 6.733], [7.328, 5.249, 10.13], [1.536, 9.89, 10.213], [2.336, 8.826, 7.469], [8.606, 0.31, 9.454], [1.483, 3.056, 10.062], [7.77, 0.373, 6.572], [4.191, 5.452, 6.099], [6.738, 8.548, 14.058], [1.474, 7.513, 7.946], [5.842, 2.736, 12.209], [8.383, 5.905, 6.393], [7.542, 0.557, 8.167], [5.347, 9.317, 7.919], [9.937, 8.491, 6.183], [5.214, 8.133, 9.034], [2.143, 9.734, 6.108], [9.655, 2.956, 11.405], [4.38, 8.15, 12.817], [4.062, 8.192, 10.148], [1.259, 10.125, 11.808], [5.153, 6.782, 8.119], [8.458, 3.424, 8.258], [5.949, 1.937, 20.736], [2.932, 2.97, 9.173], [2.295, 9.823, 12.973], [5.375, 6.476, 6.522], [7.854, 0.604, 10.816], [8.534, 5.994, 8.018], [2.84, 6.404, 11.547], [9.028, 3.075, 6.76], [8.203, 0.485, 13.725], [9.857, 5.037, 10.045], [8.937, 9.77, 6.272], [0.9, 4.817, 12.23], [9.098, 7.178, 5.646], [3.725, 9.862, 5.667], [1.899, 6.135, 7.166], [9.953, 1.313, 9.404], [8.52, 4.809, 9.128], [6.985, 6.727, 10.828], [2.922, 4.879, 6.927], [5.168, 9.394, 6.291], [10.449, 7.977, 7.638], [0.29, 8.784, 10.104], [0.84, 8.941, 5.404], [6.641, 7.946, 9.775], [0.736, 1.148, 11.846], [0.062, 8.934, 11.807], [0.289, 2.068, 10.561], [6.382, 10.398, 5.858], [2.355, 1.893, 8.119], [2.414, 5.234, 12.592], [3.994, 2.492, 10.289], [5.172, 8.554, 14.179], [8.192, 1.866, 6.064], [4.29, 2.685, 11.91], [2.261, 3.598, 6.135], [1.138, 7.475, 9.567], [8.988, 4.465, 5.908], [9.972, 4.574, 11.592], [3.29, 0.315, 13.842], [3.015, 1.896, 25.953], [7.871, 1.596, 16.94], [1.726, 3.649, 26.323], [4.464, 7.724, 17.384], [0.35, 3.648, 24.853], [9.728, 8.898, 24.556], [7.008, 5.391, 24.362], [7.002, 8.893, 24.362], [9.099, 6.817, 14.517], [3.012, 8.896, 25.953], [3.051, 3.857, 22.272], [4.481, 5.397, 24.555], [4.166, 7.146, 26.374], [3.741, 4.138, 19.404], [1.754, 8.896, 24.37], [4.61, 3.507, 21.179], [3.094, 6.892, 21.756], [7.37, 1.861, 22.244], [3.536, 1.612, 21.312], [6.972, 7.145, 26.314], [0.677, 2.193, 20.611], [5.542, 0.18, 22.569], [0.349, 7.149, 24.854], [8.47, 5.244, 20.595], [1.721, 0.146, 26.324], [4.775, 7.089, 20.714], [2.425, 2.894, 17.664], [3.018, 5.396, 25.951], [1.046, 5.209, 16.597], [5.601, 3.647, 24.848], [0.641, 5.242, 20.687], [9.412, 7.149, 26.378], [4.168, 3.646, 26.375], [1.724, 7.149, 26.326], [0.934, 0.237, 22.76], [5.879, 9.081, 17.367], [8.26, 8.896, 25.945], [1.758, 5.4, 24.369], [9.73, 1.898, 24.557], [4.476, 8.898, 24.558], [5.788, 3.086, 18.038], [8.262, 1.897, 25.946], [7.09, 1.573, 18.79], [8.911, 1.431, 15.35], [4.164, 0.147, 26.377], [9.804, 3.626, 20.839], [6.971, 0.149, 26.31], [9.411, 0.147, 26.374], [1.694, 1.995, 22.212], [5.627, 5.29, 20.887], [6.974, 3.649, 26.323], [0.59, 7.059, 22.744], [5.594, 0.148, 24.845], [7.004, 1.905, 24.362], [10.076, 6.754, 16.681], [9.733, 5.399, 24.562], [9.415, 3.645, 26.376], [5.729, 8.976, 20.69], [0.347, 0.148, 24.852], [8.262, 5.395, 25.948], [8.469, 3.149, 14.297], [4.394, 5.582, 17.11], [5.596, 7.148, 24.844], [8.317, 2.259, 20.161], [1.773, 5.434, 22.287], [0.522, 3.66, 22.738], [5.812, 7.21, 22.598], [1.756, 1.894, 24.371], [7.289, 5.347, 22.204], [4.478, 1.898, 24.557], [7.278, 8.755, 22.221], [8.436, 3.54, 22.44], [2.372, 0.606, 15.171], [0.087, 2.495, 15.973], [8.372, 7.109, 22.479], [5.103, 0.505, 19.075], [5.898, 3.58, 22.742], [3.61, 1.508, 12.825], [3.181, 9.67, 20.711], [1.78, 8.841, 22.246], [9.833, 6.972, 20.776], [4.583, 10.062, 14.42], [1.31, 9.818, 16.092], [0.777, 3.559, 17.241], [3.51, 4.03, 12.388], [2.576, 5.69, 14.104], [4.714, 0.18, 20.806], [8.016, 8.094, 20.178], [8.38, 7.775, 17.273], [4.689, 7.46, 15.311], [4.216, 3.809, 17.64], [2.846, 8.928, 16.887], [3.463, 7.506, 19.109], [7.717, -0.298, 18.811], [1.668, 8.694, 18.978], [4.436, 5.291, 14.903], [8.824, 5.002, 12.626], [-0.326, 3.684, 18.591], [4.169, 3.401, 15.835], [8.341, 5.09, 14.491], [8.596, 8.689, 13.311], [0.522, 8.713, 20.636], [0.823, -0.141, 17.699], [-0.253, -0.127, 15.222], [8.137, 0.048, 22.207], [7.265, 8.454, 18.518], [0.705, 8.098, 15.745], [7.743, 1.989, 12.353], [5.962, 7.081, 18.812], [0.236, 7.181, 18.428], [6.593, 5.305, 14.509]]}, "run_times": ["melt and quench of 2 cells with the learned potential PET-MAD, 64 runs (183 atoms): 2,363 to 5,221 s each on 4 vCPUs (AMD EPYC, Intel Xeon).", "r²SCAN relaxation in VASP, 128 runs (183 atoms): 1,918 to 6,652 s each on 16 vCPUs (AMD EPYC, Intel Xeon).", "HSE06 single point in VASP, 4 runs (183 atoms): 1,917 to 3,871 s each on 16 vCPUs (AMD EPYC)."]}